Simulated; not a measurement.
{"series": "Core levels after adsorption of Hf(NMe2)4 on monoclinic HfO₂(-111)", "what_changes": "how the surface is ended", "about": "These values are gathered from the members' own records, and the series may have further members that aren't given here. A pair of members is compared in the methods that have both. The methods disagree on it if two put it in opposite orders, each by more than any stated margin, and it's otherwise too close to tell if one is within that margin. Signs are counted likewise. A percentage is null where the mean size is within the margin. Agreement between methods doesn't show that they're right.", "quantities": [{"quantity": "Hf 4f7/2 binding energy from the clean face's vacuum level, in eV", "methods_and_checks": ["Plane-wave PAW DFT in VASP 6.6.1, as the difference of total energies with and without a core hole, corrected on a surface for the hole's periodic images. Each functional takes the same structure, which r²SCAN+rVV10 in our DFT code relaxed, mostly from a learned potential's proposal. Each element's binding energies are tied to one measured line, so the functionals' agreement on their size shows little, and it's their changes between members that test them. The runs have a frozen core, and on our test molecules r²SCAN's 2p shifts of Al, Si, P and S were on average 6 to 7% larger than all-electron PySCF's, by up to 0.6 eV, and some metals' were off by as large a share or more. A small shift whose initial- and final-state parts nearly cancel can be off by a larger one. A member with unlike atoms of an element gives the sort that its note names. Unless the quantity names an element, that atom can be of another element from one member to the next, as the one that binds comes first. Outside metals each face has its own zero, its vacuum level, so a change of binding energy between faces includes that of their potentials, and spectra wouldn't show it as it stands. Members can differ in their site and coverage, and their own records have the known errors."], "members": [{"member": "bare monoclinic HfO₂(-111)", "note": "4f7/2 of Hf in Hf(NMe2)4, bonded to 4 N, and to 2 O of the surface; its sort is unchecked against measurements", "r²SCAN": 20.59, "HSE06": 20.56, "PBEsol": 20.29}, {"member": "fluorinated monoclinic HfO₂(-111), with 18.3 F per nm²", "note": "4f7/2 of Hf in Hf(NMe2)4, bonded to 4 N, and to 2 F of the surface; its own record has a doubt; its sort is unchecked against measurements", "r²SCAN": 23.09, "HSE06": 23.16, "PBEsol": 22.69}, {"member": "hydroxylated monoclinic HfO₂(-111), with 2.3 terminal OH and 2.3 bridging OH per nm²", "note": "4f7/2 of Hf in Hf(NMe2)4, bonded to 4 N, and to 2 O of the surface; its sort is unchecked against measurements", "r²SCAN": 20.94, "HSE06": 20.95, "PBEsol": 20.59}, {"member": "hydroxylated monoclinic HfO₂(-111), with 2.3 terminal OH, 2.3 bridging OH and 2.3 H₂O per nm²", "note": "4f7/2 of Hf in Hf(NMe2)4, bonded to 4 N, and to O of the surface; its sort is unchecked against measurements", "r²SCAN": 20.2, "HSE06": 20.22, "PBEsol": 19.88}], "agreement": {"margin": 0.1, "all methods": {"on_each_member's_sign": {"agree": 4, "disagree": 0}, "on_each_pair's_order": {"agree": 6, "disagree": 0}}, "HSE06 against r²SCAN": {"on_each_member's_sign": {"agree": 4, "disagree": 0}, "on_each_pair's_order": {"agree": 6, "disagree": 0}, "mean_difference": 0.0175, "mean_absolute_difference_as_percent_of_the_mean_size": 0.2, "mean_absolute_difference_in_changes_between_members_as_percent_of_their_mean_size": 3.4}, "PBEsol against r²SCAN": {"on_each_member's_sign": {"agree": 4, "disagree": 0}, "on_each_pair's_order": {"agree": 6, "disagree": 0}, "mean_difference": -0.343, "mean_absolute_difference_as_percent_of_the_mean_size": 1.6, "mean_absolute_difference_in_changes_between_members_as_percent_of_their_mean_size": 3.7}}}, {"quantity": "shift from free Hf(NMe2)4's Hf bonded to 4 N, in eV", "methods_and_checks": ["Plane-wave PAW DFT in VASP 6.6.1, as the difference of total energies with and without a core hole, corrected on a surface for the hole's periodic images. Each functional takes the same structure, which r²SCAN+rVV10 in our DFT code relaxed, mostly from a learned potential's proposal. Each element's binding energies are tied to one measured line, so the functionals' agreement on their size shows little, and it's their changes between members that test them. The runs have a frozen core, and on our test molecules r²SCAN's 2p shifts of Al, Si, P and S were on average 6 to 7% larger than all-electron PySCF's, by up to 0.6 eV, and some metals' were off by as large a share or more. A small shift whose initial- and final-state parts nearly cancel can be off by a larger one. A member with unlike atoms of an element gives the sort that its note names. Unless the quantity names an element, that atom can be of another element from one member to the next, as the one that binds comes first. Outside metals each face has its own zero, its vacuum level, so a change of binding energy between faces includes that of their potentials, and spectra wouldn't show it as it stands. Members can differ in their site and coverage, and their own records have the known errors."], "members": [{"member": "bare monoclinic HfO₂(-111)", "note": "4f7/2 of Hf in Hf(NMe2)4, bonded to 4 N, and to 2 O of the surface; counted from free Hf(NMe2)4's Hf bonded to 4 N; its sort is unchecked against measurements", "r²SCAN": 0.39, "HSE06": 0.37, "PBEsol": 0.37}, {"member": "fluorinated monoclinic HfO₂(-111), with 18.3 F per nm²", "note": "4f7/2 of Hf in Hf(NMe2)4, bonded to 4 N, and to 2 F of the surface; counted from free Hf(NMe2)4's Hf bonded to 4 N; its own record has a doubt; its sort is unchecked against measurements", "r²SCAN": 2.89, "HSE06": 2.97, "PBEsol": 2.77}, {"member": "hydroxylated monoclinic HfO₂(-111), with 2.3 terminal OH and 2.3 bridging OH per nm²", "note": "4f7/2 of Hf in Hf(NMe2)4, bonded to 4 N, and to 2 O of the surface; counted from free Hf(NMe2)4's Hf bonded to 4 N; its sort is unchecked against measurements", "r²SCAN": 0.75, "HSE06": 0.76, "PBEsol": 0.67}, {"member": "hydroxylated monoclinic HfO₂(-111), with 2.3 terminal OH, 2.3 bridging OH and 2.3 H₂O per nm²", "note": "4f7/2 of Hf in Hf(NMe2)4, bonded to 4 N, and to O of the surface; counted from free Hf(NMe2)4's Hf bonded to 4 N; its sort is unchecked against measurements", "r²SCAN": 0.01, "HSE06": 0.04, "PBEsol": -0.04}], "agreement": {"margin": 0.1, "all methods": {"on_each_member's_sign": {"agree": 3, "disagree": 0, "too_close_to_tell": 1}, "on_each_pair's_order": {"agree": 6, "disagree": 0}}, "HSE06 against r²SCAN": {"on_each_member's_sign": {"agree": 3, "disagree": 0, "too_close_to_tell": 1}, "on_each_pair's_order": {"agree": 6, "disagree": 0}, "mean_difference": 0.025, "mean_absolute_difference_as_percent_of_the_mean_size": 3.5, "mean_absolute_difference_in_changes_between_members_as_percent_of_their_mean_size": 3.6}, "PBEsol against r²SCAN": {"on_each_member's_sign": {"agree": 3, "disagree": 0, "too_close_to_tell": 1}, "on_each_pair's_order": {"agree": 6, "disagree": 0}, "mean_difference": -0.0675, "mean_absolute_difference_as_percent_of_the_mean_size": 6.7, "mean_absolute_difference_in_changes_between_members_as_percent_of_their_mean_size": 3.7}}}, {"quantity": "N 1s binding energy from the clean face's vacuum level, in eV", "methods_and_checks": ["Plane-wave PAW DFT in VASP 6.6.1, as the difference of total energies with and without a core hole, corrected on a surface for the hole's periodic images. Each functional takes the same structure, which r²SCAN+rVV10 in our DFT code relaxed, mostly from a learned potential's proposal. Each element's binding energies are tied to one measured line, so the functionals' agreement on their size shows little, and it's their changes between members that test them. The runs have a frozen core, and on our test molecules r²SCAN's 2p shifts of Al, Si, P and S were on average 6 to 7% larger than all-electron PySCF's, by up to 0.6 eV, and some metals' were off by as large a share or more. A small shift whose initial- and final-state parts nearly cancel can be off by a larger one. A member with unlike atoms of an element gives the sort that its note names. Unless the quantity names an element, that atom can be of another element from one member to the next, as the one that binds comes first. Outside metals each face has its own zero, its vacuum level, so a change of binding energy between faces includes that of their potentials, and spectra wouldn't show it as it stands. Members can differ in their site and coverage, and their own records have the known errors."], "members": [{"member": "bare monoclinic HfO₂(-111)", "note": "1s of N in Hf(NMe2)4, bonded to 2 C and Hf, and to Hf of the surface; its sort is unchecked against measurements", "r²SCAN": 402.83, "HSE06": 402.9, "PBEsol": 403.01}, {"member": "fluorinated monoclinic HfO₂(-111), with 18.3 F per nm²", "note": "1s of N in Hf(NMe2)4, bonded to 2 C and Hf, and to Hf of the surface; the mean of 1 at 404.86 and 1 at 405.44 in r²SCAN; its own record has a doubt; its sort is unchecked against measurements", "r²SCAN": 405.15, "HSE06": 405.32, "PBEsol": 405.22}, {"member": "hydroxylated monoclinic HfO₂(-111), with 2.3 terminal OH and 2.3 bridging OH per nm²", "note": "1s of N in Hf(NMe2)4, bonded to 2 C and Hf, and to Hf of the surface; its sort is unchecked against measurements", "r²SCAN": 402.76, "HSE06": 402.84, "PBEsol": 402.93}, {"member": "hydroxylated monoclinic HfO₂(-111), with 2.3 terminal OH, 2.3 bridging OH and 2.3 H₂O per nm²", "note": "1s of N in Hf(NMe2)4, bonded to 2 C and Hf, and to Hf of the surface; its sort is unchecked against measurements", "r²SCAN": 402.94, "HSE06": 403.04, "PBEsol": 403.07}], "agreement": {"margin": 0.1, "all methods": {"on_each_member's_sign": {"agree": 4, "disagree": 0}, "on_each_pair's_order": {"agree": 4, "disagree": 0, "too_close_to_tell": 2}}, "HSE06 against r²SCAN": {"on_each_member's_sign": {"agree": 4, "disagree": 0}, "on_each_pair's_order": {"agree": 5, "disagree": 0, "too_close_to_tell": 1}, "mean_difference": 0.105, "mean_absolute_difference_as_percent_of_the_mean_size": 0.0, "mean_absolute_difference_in_changes_between_members_as_percent_of_their_mean_size": 4.4}, "PBEsol against r²SCAN": {"on_each_member's_sign": {"agree": 4, "disagree": 0}, "on_each_pair's_order": {"agree": 4, "disagree": 0, "too_close_to_tell": 2}, "mean_difference": 0.138, "mean_absolute_difference_as_percent_of_the_mean_size": 0.0, "mean_absolute_difference_in_changes_between_members_as_percent_of_their_mean_size": 5.1}}}, {"quantity": "shift from free Hf(NMe2)4's N bonded to 2 C and Hf, in eV", "methods_and_checks": ["Plane-wave PAW DFT in VASP 6.6.1, as the difference of total energies with and without a core hole, corrected on a surface for the hole's periodic images. Each functional takes the same structure, which r²SCAN+rVV10 in our DFT code relaxed, mostly from a learned potential's proposal. Each element's binding energies are tied to one measured line, so the functionals' agreement on their size shows little, and it's their changes between members that test them. The runs have a frozen core, and on our test molecules r²SCAN's 2p shifts of Al, Si, P and S were on average 6 to 7% larger than all-electron PySCF's, by up to 0.6 eV, and some metals' were off by as large a share or more. A small shift whose initial- and final-state parts nearly cancel can be off by a larger one. A member with unlike atoms of an element gives the sort that its note names. Unless the quantity names an element, that atom can be of another element from one member to the next, as the one that binds comes first. Outside metals each face has its own zero, its vacuum level, so a change of binding energy between faces includes that of their potentials, and spectra wouldn't show it as it stands. Members can differ in their site and coverage, and their own records have the known errors."], "members": [{"member": "bare monoclinic HfO₂(-111)", "note": "1s of N in Hf(NMe2)4, bonded to 2 C and Hf, and to Hf of the surface; counted from free Hf(NMe2)4's N bonded to 2 C and Hf; its sort is unchecked against measurements", "r²SCAN": -0.13, "HSE06": -0.1, "PBEsol": -0.12}, {"member": "fluorinated monoclinic HfO₂(-111), with 18.3 F per nm²", "note": "1s of N in Hf(NMe2)4, bonded to 2 C and Hf, and to Hf of the surface; the mean of 1 at 1.90 and 1 at 2.48 in r²SCAN; counted from free Hf(NMe2)4's N bonded to 2 C and Hf; its own record has a doubt; its sort is unchecked against measurements", "r²SCAN": 2.19, "HSE06": 2.32, "PBEsol": 2.09}, {"member": "hydroxylated monoclinic HfO₂(-111), with 2.3 terminal OH and 2.3 bridging OH per nm²", "note": "1s of N in Hf(NMe2)4, bonded to 2 C and Hf, and to Hf of the surface; counted from free Hf(NMe2)4's N bonded to 2 C and Hf; its sort is unchecked against measurements", "r²SCAN": -0.2, "HSE06": -0.16, "PBEsol": -0.2}, {"member": "hydroxylated monoclinic HfO₂(-111), with 2.3 terminal OH, 2.3 bridging OH and 2.3 H₂O per nm²", "note": "1s of N in Hf(NMe2)4, bonded to 2 C and Hf, and to Hf of the surface; counted from free Hf(NMe2)4's N bonded to 2 C and Hf; its sort is unchecked against measurements", "r²SCAN": -0.02, "HSE06": 0.04, "PBEsol": -0.06}], "agreement": {"margin": 0.1, "all methods": {"on_each_member's_sign": {"agree": 2, "disagree": 0, "too_close_to_tell": 2}, "on_each_pair's_order": {"agree": 4, "disagree": 0, "too_close_to_tell": 2}}, "HSE06 against r²SCAN": {"on_each_member's_sign": {"agree": 2, "disagree": 0, "too_close_to_tell": 2}, "on_each_pair's_order": {"agree": 5, "disagree": 0, "too_close_to_tell": 1}, "mean_difference": 0.065, "mean_absolute_difference_as_percent_of_the_mean_size": 10.2, "mean_absolute_difference_in_changes_between_members_as_percent_of_their_mean_size": 4.4}, "PBEsol against r²SCAN": {"on_each_member's_sign": {"agree": 3, "disagree": 0, "too_close_to_tell": 1}, "on_each_pair's_order": {"agree": 4, "disagree": 0, "too_close_to_tell": 2}, "mean_difference": -0.0325, "mean_absolute_difference_as_percent_of_the_mean_size": 5.9, "mean_absolute_difference_in_changes_between_members_as_percent_of_their_mean_size": 5.1}}}, {"quantity": "C 1s binding energy from the clean face's vacuum level, in eV", "methods_and_checks": ["Plane-wave PAW DFT in VASP 6.6.1, as the difference of total energies with and without a core hole, corrected on a surface for the hole's periodic images. Each functional takes the same structure, which r²SCAN+rVV10 in our DFT code relaxed, mostly from a learned potential's proposal. Each element's binding energies are tied to one measured line, so the functionals' agreement on their size shows little, and it's their changes between members that test them. The runs have a frozen core, and on our test molecules r²SCAN's 2p shifts of Al, Si, P and S were on average 6 to 7% larger than all-electron PySCF's, by up to 0.6 eV, and some metals' were off by as large a share or more. A small shift whose initial- and final-state parts nearly cancel can be off by a larger one. A member with unlike atoms of an element gives the sort that its note names. Unless the quantity names an element, that atom can be of another element from one member to the next, as the one that binds comes first. Outside metals each face has its own zero, its vacuum level, so a change of binding energy between faces includes that of their potentials, and spectra wouldn't show it as it stands. Members can differ in their site and coverage, and their own records have the known errors."], "members": [{"member": "bare monoclinic HfO₂(-111)", "note": "1s of C in Hf(NMe2)4, bonded to 3 H and N; the mean of 7 at 290.46 and 1 at 290.84 in r²SCAN; its sort is unchecked against measurements", "r²SCAN": 290.51, "HSE06": 290.51, "PBEsol": 290.51}, {"member": "fluorinated monoclinic HfO₂(-111), with 18.3 F per nm²", "note": "1s of C in Hf(NMe2)4, bonded to 3 H and N; its own record has a doubt; its sort is unchecked against measurements", "r²SCAN": 292.31, "HSE06": 292.4, "PBEsol": 292.18}, {"member": "hydroxylated monoclinic HfO₂(-111), with 2.3 terminal OH and 2.3 bridging OH per nm²", "note": "1s of C in Hf(NMe2)4, bonded to 3 H and N; its sort is unchecked against measurements", "r²SCAN": 290.22, "HSE06": 290.23, "PBEsol": 290.2}, {"member": "hydroxylated monoclinic HfO₂(-111), with 2.3 terminal OH, 2.3 bridging OH and 2.3 H₂O per nm²", "note": "1s of C in Hf(NMe2)4, bonded to 3 H and N; its sort is unchecked against measurements", "r²SCAN": 290.06, "HSE06": 290.09, "PBEsol": 290.0}], "agreement": {"margin": 0.1, "all methods": {"on_each_member's_sign": {"agree": 4, "disagree": 0}, "on_each_pair's_order": {"agree": 6, "disagree": 0}}, "HSE06 against r²SCAN": {"on_each_member's_sign": {"agree": 4, "disagree": 0}, "on_each_pair's_order": {"agree": 6, "disagree": 0}, "mean_difference": 0.0325, "mean_absolute_difference_as_percent_of_the_mean_size": 0.0, "mean_absolute_difference_in_changes_between_members_as_percent_of_their_mean_size": 4.1}, "PBEsol against r²SCAN": {"on_each_member's_sign": {"agree": 4, "disagree": 0}, "on_each_pair's_order": {"agree": 6, "disagree": 0}, "mean_difference": -0.0525, "mean_absolute_difference_as_percent_of_the_mean_size": 0.0, "mean_absolute_difference_in_changes_between_members_as_percent_of_their_mean_size": 6.1}}}, {"quantity": "shift from free Hf(NMe2)4's C bonded to 3 H and N, in eV", "methods_and_checks": ["Plane-wave PAW DFT in VASP 6.6.1, as the difference of total energies with and without a core hole, corrected on a surface for the hole's periodic images. Each functional takes the same structure, which r²SCAN+rVV10 in our DFT code relaxed, mostly from a learned potential's proposal. Each element's binding energies are tied to one measured line, so the functionals' agreement on their size shows little, and it's their changes between members that test them. The runs have a frozen core, and on our test molecules r²SCAN's 2p shifts of Al, Si, P and S were on average 6 to 7% larger than all-electron PySCF's, by up to 0.6 eV, and some metals' were off by as large a share or more. A small shift whose initial- and final-state parts nearly cancel can be off by a larger one. A member with unlike atoms of an element gives the sort that its note names. Unless the quantity names an element, that atom can be of another element from one member to the next, as the one that binds comes first. Outside metals each face has its own zero, its vacuum level, so a change of binding energy between faces includes that of their potentials, and spectra wouldn't show it as it stands. Members can differ in their site and coverage, and their own records have the known errors."], "members": [{"member": "bare monoclinic HfO₂(-111)", "note": "1s of C in Hf(NMe2)4, bonded to 3 H and N; the mean of 7 at -0.45 and 1 at -0.08 in r²SCAN; counted from free Hf(NMe2)4's C bonded to 3 H and N (the mean of 8 such atoms, at 290.92 eV in r²SCAN, which lie from 290.85 to 290.98); its sort is unchecked against measurements", "r²SCAN": -0.41, "HSE06": -0.43, "PBEsol": -0.38}, {"member": "fluorinated monoclinic HfO₂(-111), with 18.3 F per nm²", "note": "1s of C in Hf(NMe2)4, bonded to 3 H and N; counted from free Hf(NMe2)4's C bonded to 3 H and N (the mean of 8 such atoms, at 290.92 eV in r²SCAN, which lie from 290.85 to 290.98); its own record has a doubt; its sort is unchecked against measurements", "r²SCAN": 1.39, "HSE06": 1.46, "PBEsol": 1.29}, {"member": "hydroxylated monoclinic HfO₂(-111), with 2.3 terminal OH and 2.3 bridging OH per nm²", "note": "1s of C in Hf(NMe2)4, bonded to 3 H and N; counted from free Hf(NMe2)4's C bonded to 3 H and N (the mean of 8 such atoms, at 290.92 eV in r²SCAN, which lie from 290.85 to 290.98); its sort is unchecked against measurements", "r²SCAN": -0.7, "HSE06": -0.71, "PBEsol": -0.7}, {"member": "hydroxylated monoclinic HfO₂(-111), with 2.3 terminal OH, 2.3 bridging OH and 2.3 H₂O per nm²", "note": "1s of C in Hf(NMe2)4, bonded to 3 H and N; counted from free Hf(NMe2)4's C bonded to 3 H and N (the mean of 8 such atoms, at 290.92 eV in r²SCAN, which lie from 290.85 to 290.98); its sort is unchecked against measurements", "r²SCAN": -0.85, "HSE06": -0.85, "PBEsol": -0.89}], "agreement": {"margin": 0.1, "all methods": {"on_each_member's_sign": {"agree": 4, "disagree": 0}, "on_each_pair's_order": {"agree": 6, "disagree": 0}}, "HSE06 against r²SCAN": {"on_each_member's_sign": {"agree": 4, "disagree": 0}, "on_each_pair's_order": {"agree": 6, "disagree": 0}, "mean_difference": 0.01, "mean_absolute_difference_as_percent_of_the_mean_size": 3.0, "mean_absolute_difference_in_changes_between_members_as_percent_of_their_mean_size": 4.0}, "PBEsol against r²SCAN": {"on_each_member's_sign": {"agree": 4, "disagree": 0}, "on_each_pair's_order": {"agree": 6, "disagree": 0}, "mean_difference": -0.0275, "mean_absolute_difference_as_percent_of_the_mean_size": 5.1, "mean_absolute_difference_in_changes_between_members_as_percent_of_their_mean_size": 6.1}}}, {"quantity": "shift from the substrate's own line, of a surface atom that the species has changed, in eV", "methods_and_checks": ["Plane-wave PAW DFT in VASP 6.6.1, as the difference of total energies with and without a core hole, corrected on a surface for the hole's periodic images. Each functional takes the same structure, which r²SCAN+rVV10 in our DFT code relaxed, mostly from a learned potential's proposal. Each element's binding energies are tied to one measured line, so the functionals' agreement on their size shows little, and it's their changes between members that test them. The runs have a frozen core, and on our test molecules r²SCAN's 2p shifts of Al, Si, P and S were on average 6 to 7% larger than all-electron PySCF's, by up to 0.6 eV, and some metals' were off by as large a share or more. A small shift whose initial- and final-state parts nearly cancel can be off by a larger one. A member with unlike atoms of an element gives the sort that its note names. Unless the quantity names an element, that atom can be of another element from one member to the next, as the one that binds comes first. Outside metals each face has its own zero, its vacuum level, so a change of binding energy between faces includes that of their potentials, and spectra wouldn't show it as it stands. Members can differ in their site and coverage, and their own records have the known errors."], "members": [{"member": "bare monoclinic HfO₂(-111)", "note": "4f7/2 of surface Hf bonded to 6 O, and to N of the species; its sort is unchecked against measurements", "r²SCAN": -0.23, "HSE06": -0.22, "PBEsol": -0.23}, {"member": "fluorinated monoclinic HfO₂(-111), with 18.3 F per nm²", "note": "4f7/2 of surface Hf bonded to 5 F and 2 O, and to N of the species; its own record has a doubt; its sort is unchecked against measurements. Its energy was slow to settle, probably as electrons drifted into a level that the hole pulls down, so every functional's value may include some or all of that transfer.", "r²SCAN": 1.42, "HSE06": 1.49, "PBEsol": 1.36}, {"member": "hydroxylated monoclinic HfO₂(-111), with 2.3 terminal OH and 2.3 bridging OH per nm²", "note": "4f7/2 of surface Hf bonded to 6 O, and to N of the species; its sort is unchecked against measurements", "r²SCAN": -0.04, "HSE06": -0.02, "PBEsol": -0.06}, {"member": "hydroxylated monoclinic HfO₂(-111), with 2.3 terminal OH, 2.3 bridging OH and 2.3 H₂O per nm²", "note": "4f7/2 of surface Hf bonded to 6 O, and to N of the species; its sort is unchecked against measurements", "r²SCAN": 0.06, "HSE06": 0.11, "PBEsol": 0.04}], "agreement": {"margin": 0.1, "all methods": {"on_each_member's_sign": {"agree": 2, "disagree": 0, "too_close_to_tell": 2}, "on_each_pair's_order": {"agree": 5, "disagree": 0, "too_close_to_tell": 1}}, "HSE06 against r²SCAN": {"on_each_member's_sign": {"agree": 2, "disagree": 0, "too_close_to_tell": 2}, "on_each_pair's_order": {"agree": 5, "disagree": 0, "too_close_to_tell": 1}, "mean_difference": 0.0375, "mean_absolute_difference_as_percent_of_the_mean_size": 8.6, "mean_absolute_difference_in_changes_between_members_as_percent_of_their_mean_size": 4.2}, "PBEsol against r²SCAN": {"on_each_member's_sign": {"agree": 2, "disagree": 0, "too_close_to_tell": 2}, "on_each_pair's_order": {"agree": 5, "disagree": 0, "too_close_to_tell": 1}, "mean_difference": -0.025, "mean_absolute_difference_as_percent_of_the_mean_size": 5.7, "mean_absolute_difference_in_changes_between_members_as_percent_of_their_mean_size": 3.6}}}]}